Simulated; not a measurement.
{"formula": "Ba4RhSb", "space_group": "C2/c", "property": "Bader charges", "method": {"name": "r²SCAN, with Bader's analysis of the density", "program": "our DFT code", "known_error": "In our tests on over 100 crystals, our DFT code's and VASP's mean charges of an element differed by 0.01 e in the median, and by about 0.3 e at most, in perchlorates, where our DFT code's match a calculation with all the electrons."}, "notes": ["Sites are numbered by element in the order of the structure's list, and are given only where an element's atoms differ by 0.05 e or more.", "A Bader charge is not an oxidation state: in a salt it's usually smaller, and in an alloy it also counts how the atoms share the space.", "Our own script averages the atoms' charges, and gives any maximum of the density on a bond between two like atoms of a non-metal or metalloid to those atoms.", "Electrons between the atoms, as in an electride, count as an atom's unless the density has a maximum there.", "The values leave out spin–orbit coupling."], "caution": "The crystal's structure or ground state is in some doubt; see the notes after the results.", "structure": {"cell": {"a": 10.412, "b": 15.218, "c": 7.646, "beta": 123.95}, "sites": [["Ba", "8f", 0.1148, 0.1744, 0.0846], ["Ba", "8f", 0.2256, 0.4459, 0.2941], ["Rh", "4e", 0, 0.9966, 0.25], ["Sb", "4e", 0, 0.6331, 0.25]], "relaxed_in": "r²SCAN", "starting_structure": "a calculated one from the Alexandria database"}, "values": {"mean_charges_e": {"Ba": 0.93, "Rh": -1.79, "Sb": -1.94}, "charges_of_unlike_sites_e": {"Ba1": 0.89, "Ba2": 0.97}, "mean_basin_volumes_Å3": {"Ba": 38.5, "Rh": 37.8, "Sb": 59.5}}, "ground_state": {"method": "r²SCAN", "program": "our DFT code", "energy_above_hull_meV_per_atom": 99, "magnetic_order": "ferromagnetic", "kind_of_order_is_decided_in_this_method": false}, "notes_on_the_results": {"notes": ["The remaining notes are on the crystal's structure and ground state.", "The magnetic order is undecided, since no order with opposed spins was tried. DFT often gives a metal weak moments that the real one lacks, so this one's may not be real."]}, "run_times": {"this_property": ["Our DFT code, r²SCAN single point with Bader charges, 2 runs (12 atoms, 192 k-points, spin-polarised): 76 s to 2.1 min each on 16 vCPUs (AMD EPYC)."]}}